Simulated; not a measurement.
{"formula": "V3Co2Rh3", "space_group": "Pmmm", "property": "Bader charges", "method": {"name": "r²SCAN, with Bader's analysis of the density", "program": "our DFT code", "known_error": "In our tests on over 100 crystals, our DFT code's and VASP's mean charges of an element differed by 0.01 e in the median, and by about 0.3 e at most, in perchlorates, where our DFT code's match a calculation with all the electrons."}, "notes": ["Sites are numbered by element in the order of the structure's list, and are given only where an element's atoms differ by 0.05 e or more.", "A Bader charge is not an oxidation state: in a salt it's usually smaller, and in an alloy it also counts how the atoms share the space.", "Our own script averages the atoms' charges, and gives any maximum of the density on a bond between two like atoms of a non-metal or metalloid to those atoms.", "Electrons between the atoms, as in an electride, count as an atom's unless the density has a maximum there.", "The remaining notes are on the crystal's structure and ground state.", "r²SCAN puts the magnetic metals Cr, Fe and Co too low in energy beside many of their compounds, so one that has been made can seem unstable, most of all where that element is among its competing phases.", "r²SCAN can give a metal moments that are too large, or that the real one lacks, and can choose the wrong order."], "caution": "The crystal's structure or ground state is in some doubt; see the notes after the results.", "values": {"mean_charges_e": {"V": 1.05, "Co": -0.3, "Rh": -0.85}, "charges_of_unlike_sites_e": {"V1": 0.95, "V2": 1.1, "Rh1": -0.62, "Rh2": -1.26, "Rh3": -0.67}, "mean_basin_volumes_Å3": {"V": 9.8, "Co": 12.2, "Rh": 16.0}}, "structure": {"cell": {"a": 3.642, "b": 3.779, "c": 7.391}, "sites": [["V", "1a", 0, 0, 0], ["V", "2r", 0, 0.5, 0.2572], ["Co", "2s", 0.5, 0, 0.2519], ["Rh", "1c", 0, 0, 0.5], ["Rh", "1f", 0.5, 0.5, 0], ["Rh", "1h", 0.5, 0.5, 0.5]], "relaxed_in": "r²SCAN", "starting_structure": "a calculated one from the Alexandria database"}, "ground_state": {"method": "r²SCAN", "program": "our DFT code", "energy_above_hull_meV_per_atom": 100, "magnetic_order": "antiferromagnetic"}, "notes_on_the_results": {"notes": ["The remaining notes are on the crystal's structure and ground state.", "In its magnetic order, a distortion strains the crystal by up to 0.4%, which is averaged out in the structure that is given."]}, "run_times": {"this_property": ["Our DFT code, r²SCAN single point with Bader charges (16 atoms, 450 k-points, spin-polarised): 1.9 min on 16 vCPUs (Intel Xeon)."]}}